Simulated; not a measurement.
{"formula": "EuPuN2", "space_group": "R-3m", "property": "magnetic ground state among collinear orders", "method": {"name": "r²SCAN", "program": "dft", "known_error": "On compounds of Ce, Yb and the actinides in our tests, it told rightly whether a magnet has a net moment or is an antiferromagnet in 29 of 41, and gave moments to 30 of 43 that have no magnetic order."}, "notes": ["The moments are spins alone, and a site's is that within a sphere whose radius is about 0.4 of its atom's shortest bond.", "The values with spin–orbit coupling rest on a further run, with no atom moved and the spins started along c. All the others leave it out. A small change in an actinide's spin doesn't show that the coupling matters little.", "The polarisation is averaged over about 0.1 eV.", "r²SCAN can make the volume of a compound of divalent Eu 5% too small.", "A partly filled 5f shell has several states in r²SCAN, and a calculation can end in one that is up to 0.1 eV per atom above the lowest, with another gap and another ranking of the magnetic orders. In our tests, r²SCAN's volumes for metals with moments on plutonium ran from 6% too small to 10% too large.", "The moments on plutonium are the spins alone, without the orbital moment, which opposes the spin and is usually as large or larger. The real moments on plutonium, and their order, may be quite different, and in many such metals they vanish.", "The fillings of the 5f orbitals in these states weren't compared, so some of the difference between them may not be a coupling of the spins.", "r²SCAN can give a metal moments that are too large, or that the real one lacks, and can choose the wrong order."], "caution": "Some of these results are doubtful; see the notes after them.", "values": {"magnetic_order": "ferromagnetic", "kind_of_order_is_decided_in_this_method": true, "net_moment_μB_per_formula_unit": 11.0, "magnetisation_T": 2.03, "site_moments_μB": {"Eu": 6.53, "Pu": 3.89, "N": -0.24}, "spin_polarisation_at_fermi_level_percent": 100, "whole_band_gap_of_the_insulating_spin_eV": 1.47, "with_spin_orbit": {"sizes_of_spin_moments_μB": {"Eu": 6.5, "Pu": 3.7, "N": 0.23}, "net_spin_moment_μB_per_formula_unit": 10.82}, "without_it_on_the_same_k_points": {"sizes_of_spin_moments_μB": {"Eu": 6.53, "Pu": 3.89, "N": 0.24}, "net_spin_moment_μB_per_formula_unit": 11.0}, "list_of_orders_from_another_structure_or_filling": [{"order": "parallel spins", "energy_meV_per_magnetic_atom": 0}, {"order": "spins opposed in none of the Pu–Pu pairs at 3.54 Å, all at 6.18 Å and half of the Eu–Pu pairs at 3.56 Å", "energy_meV_per_magnetic_atom": 53}, {"order": "spins opposed in 2/3 of the Pu–Pu pairs at 3.54 Å, 2/3 at 6.18 Å and 1/3 of the Eu–Pu pairs at 3.56 Å", "energy_meV_per_magnetic_atom": 84}, {"order": "Eu opposed to Pu (spins opposed in none of the Pu–Pu pairs at 3.54 Å, none at 6.18 Å and all of the Eu–Pu pairs at 3.56 Å)", "energy_meV_per_magnetic_atom": 95}]}, "structure": {"cell": {"a": 3.535, "c": 17.484}, "sites": [["Eu", "3a", 0, 0, 0], ["Pu", "3b", 0, 0, 0.5], ["N", "6c", 0, 0, 0.2401]], "relaxed_in": "r²SCAN", "starting_structure": "a guess, made by putting other elements into another crystal's structure, and relaxing or resizing it with learned potentials"}, "ground_state": {"method": "r²SCAN", "program": "dft", "energy_above_hull_meV_per_atom": 0}, "notes_on_the_results": {"notes": ["By their coarse meshes of k-points, the list's energies can be several meV off.", "The runs in the list of orders had another structure, spin state or filling of the orbitals than the ground state, so their energies don't measure the coupling of its spins.", "This is the lowest state found from 19 collinear starts. The list's distances and energies, per Eu or Pu atom, are from rougher runs with fewer k-points, on one structure close to the final one. With the two compared states relaxed and with the full k-points, the best other state lies 50 meV per Eu or Pu atom higher. The list leaves out further states, from +99 up.", "Parallel spins gain 34 meV per Eu or Pu atom on leaving the crystal's symmetry, under which the electrons share a degenerate level's orbitals equally. That comes from filling some of those orbitals rather than others, together with the distortion, and mostly from the filling if the atoms hardly move.", "A distortion to a lower symmetry shifts atoms by up to 0.01 Å, which is averaged out in the structure that is given.", "It is a half-metal, with its gap in the minority spin. r²SCAN puts europium's filled 4f states too high, which often closes a gap, and then makes its magnetic order and spin polarisation unreliable. In that functional the crystal's electrons nearly fill whole bands, so the real one may well be a semiconductor. DFT can miss strong correlation in the 5f bands of plutonium, so the real states at the Fermi level may be quite different.", "Spin–orbit coupling takes the ground state's density of states at the Fermi level from 0.88 to 1.12 per eV per atom. So large a change may come from a sharp peak, and is then unreliable."]}}